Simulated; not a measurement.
{"formula": "Sr3Ag4Ge4", "space_group": "Immm", "property": "Bader charges", "method": {"name": "r²SCAN, with Bader's analysis of the density", "program": "our DFT code", "known_error": "In our tests on over 100 crystals, our DFT code's and VASP's mean charges of an element differed by 0.01 e in the median, and by about 0.3 e at most, in perchlorates, where our DFT code's match a calculation with all the electrons."}, "notes": ["Sites are numbered by element in the order of the structure's list, and are given only where an element's atoms differ by 0.05 e or more.", "A Bader charge is not an oxidation state: in a salt it's usually smaller, and in an alloy it also counts how the atoms share the space.", "Our own script averages the atoms' charges, and gives any maximum of the density on a bond between two like atoms of a non-metal or metalloid to those atoms.", "Electrons between the atoms, as in an electride, count as an atom's unless the density has a maximum there."], "structure": {"cell": {"a": 4.459, "b": 4.496, "c": 26.175}, "sites": [["Sr", "2a", 0, 0, 0], ["Sr", "4j", 0.5, 0, 0.3505], ["Ag", "4i", 0, 0, 0.2505], ["Ag", "4j", 0.5, 0, 0.096], ["Ge", "4i", 0, 0, 0.4532], ["Ge", "4j", 0.5, 0, 0.1946]], "relaxed_in": "r²SCAN", "starting_structure": "a calculated one from the Open Quantum Materials Database"}, "values": {"mean_charges_e": {"Sr": 1.42, "Ag": -0.45, "Ge": -0.61}, "charges_of_unlike_sites_e": {"Ag1": -0.31, "Ag2": -0.59, "Ge1": -0.74, "Ge2": -0.49}, "mean_basin_volumes_Å3": {"Sr": 19.8, "Ag": 24.5, "Ge": 26.2}}, "ground_state": {"method": "r²SCAN", "program": "our DFT code", "energy_above_hull_meV_per_atom": 49, "magnetic_order": "none"}, "run_times": {"this_property": ["Our DFT code, r²SCAN single point with Bader charges (11 atoms, 432 k-points): 19 s on 16 vCPUs (AMD EPYC)."]}}